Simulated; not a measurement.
{"formula": "SrBiO2Br", "space_group": "Cmcm", "property": "point defect", "of": {"defect": "Pb on Bi's site"}, "method": {"name": "HSE06 supercell at one k-point, with the atoms held where r²SCAN left them after a search in PBEsol, and corrected for its size", "program": "VASP 6.6.1, with our DFT code for the band gap and the permittivities, and pydefect 0.10.1 for the correction", "known_error": "Only two deep acceptors' levels were checked, which were 0.06 and 0.13 eV deeper than measured; it binds localised holes less deeply than our study in r²SCAN, by up to 2 eV in the widest gaps."}, "notes": ["Charges from +1 to −1 were calculated, in a supercell of 60 atoms whose images lie 11.3 Å apart. There, at one mean-value k-point, away from Γ, VASP relaxed eight defect structures with PBEsol, and then, with r²SCAN, the best at each charge that the defect held. A relaxation stops, often at its first step in the second functional, once it is predicted to gain under 4 meV more in the first or 8 meV in the second, and that gain is counted. One that runs out of steps may have up to 50 meV left. The size correction (after Kumagai and Oba) uses a static permittivity of 9.1 to 16.6 by axis.", "Spin–orbit coupling is left out, and could move a level in the 6p shell of Pb by half an eV or more, though hardly one in its 6s shell.", "Only the nearest neighbours are listed, so longer bonds may be left out.", "The remaining notes are on the crystal's structure and ground state.", "With spin–orbit coupling a gap in r²SCAN is usually too narrow, so it needn't be nearer the real one than the gap without."], "caution": "Some of these results are doubtful; see the notes after them.", "structure": {"cell": {"a": 5.8, "b": 12.925, "c": 5.674}, "sites": [["Sr", "4c", 0, 0.1029, 0.25], ["Bi", "4c", 0, 0.4217, 0.25], ["O", "8e", 0.268, 0, 0], ["Br", "4c", 0, 0.7555, 0.25]], "relaxed_in": "r²SCAN", "starting_structure": "a measured one from the Crystallography Open Database"}, "values": {"host_band_gap_eV": 4.25, "stable_charges": [1, 0, -1], "transition_levels": [{"charges": "+1/0", "above_valence_band_eV": 0.67, "below_conduction_band_eV": 3.58}, {"charges": "0/-1", "above_valence_band_eV": 1.07, "below_conduction_band_eV": 3.19}]}, "ground_state": {"method": "r²SCAN", "program": "our DFT code", "energy_above_hull_meV_per_atom": 0, "magnetic_order": "none"}, "notes_on_the_results": {"notes": ["VASP then ran HSE06 on four of the defect's structures and on the perfect cell, with the atoms held. Those are the states that were stable in r²SCAN or might become so, and the hybrid hasn't tested any other charge. The valence-band top is the perfect cell's highest level, moved by r²SCAN's step from its k-point to the true top, and the gap of 4.3 eV is HSE06's by our DFT code. These values leave out spin–orbit coupling, which narrows the ground state's gap by 0.23 eV.", "As the Fermi level rises through the gap, the defect's charge goes from +1 to 0, then −1. (+1/0) lies 0.67 eV above the valence-band top and 3.58 eV below the conduction-band bottom. (0/−1) lies 1.07 eV above the valence-band top and 3.19 eV below the conduction-band bottom.", "Counting from the valence-band top, the study from r²SCAN's energies, in the same gap, has (+1/0) unsettled at 0.33 eV; (0/−1) at 1.42 eV. That study's energy at a charge of 0 isn't plain r²SCAN's, whose self-interaction tends to spread a carrier. The trapped hole's energy is taken from its orbital, as calculated in the same structure without that carrier.", "At a charge of −1, it has 4 O at 2.33 Å, where Bi had 4 O at 2.20 Å. At a charge of 0, with one unpaired electron and 90% of the atoms' spin on one Pb and four O, it has 4 O at 2.22 Å, where Bi had 4 O at 2.20 Å. At a charge of +1, it has 4 O at 2.13 Å and 1 Br at 3.09 Å, where Bi had 4 O at 2.20 Å, and lies 0.3 Å off the site.", "With self-interaction taken out, the study in r²SCAN traps a hole 1.42 eV from the valence-band top, at a charge of 0. Methods can differ by half an eV or more on such a carrier, even on one structure.", "In the study in r²SCAN, the last hole at a charge of +1 is bound hardly more deeply, if at all, than one that traps itself in the perfect crystal, which gains perhaps 0.29 eV with its self-interaction avoided. So it may belong or pass to the host, and that charge may not be stable. In such a compound of Bi, HSE06's gap may be too wide as well as too narrow, and the levels' depths err with it.", "The remaining notes are on the crystal's structure and ground state.", "Without spin–orbit coupling, a wide gap in r²SCAN of an oxide of Bi is typically within about 10% of the measured edge of absorption."]}, "run_times": {"this_property": ["Our DFT code, r²SCAN single point (10 atoms, 48 k-points): 7 s on 4 vCPUs (AMD EPYC).", "Our DFT code, HSE06 single point with band energies (10 atoms, 36 k-points, bands at 2 k-points): 43 s on 16 vCPUs (Intel Xeon).", "Our DFT code, r²SCAN single point with band energies (10 atoms, 90 k-points, bands at 4 k-points): 9 s on 4 vCPUs (Intel Xeon).", "Our DFT code, r²SCAN DFPT Γ-point phonons, permittivity and Born charges with their ground state (10 atoms, 48 k-points, further k-points of its own for the field's response): 22 s on 16 vCPUs (AMD EPYC).", "pydefect, finite-size charge corrections, 15 runs: 1 to 3 s each on 4 vCPUs (AMD EPYC), summing to 30 s.", "Its runs, timed or not, include those on the perfect crystal, and the semilocal search for the defect's structures."]}}